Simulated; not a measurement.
{"formula": "Cu2MgSiSe3S", "space_group": "Cm", "property": "point defect", "of": {"defect": "P on Si's site"}, "method": {"name": "r²SCAN supercell at one k-point, searched from several starting structures in PBEsol, corrected for its size, and set against HSE06's band edges", "program": "VASP 6.6.1, with our DFT code for the band edges and the permittivity, and pydefect 0.10.1 for the correction", "known_error": "Twenty donors' levels were 0.15 eV from measured ones on average, but the seven deeper than 0.1 eV were 0.4 off and the worst 1.4; formation energies were 0.5 eV off for Schottky and Frenkel pairs, nearly all in halides, and a like calculation of neutral oxygen vacancies was 0.8 eV off."}, "notes": ["Charges from +1 to −3 were calculated, in a supercell of 48 atoms whose images lie 10.3 Å apart. There, at one mean-value k-point, away from Γ, VASP relaxed 21 defect structures with PBEsol, and then, with r²SCAN, the best at each charge that the defect held. A relaxation stops, often at its first step in the second functional, once it is predicted to gain under 4 meV more in the first or 8 meV in the second, and that gain is counted. One that runs out of steps may have up to 50 meV left. The size correction (after Kumagai and Oba) uses a static permittivity of 8.8 to 9.1 by axis.", "The remaining notes are on the crystal's structure and ground state.", "r²SCAN puts Cu's and Ag's filled d levels too high, so such a compound's gap is typically 0.6 to 1.1 eV too narrow, and can close."], "caution": "Some of these results are doubtful; see the notes after them.", "values": {"host_band_gap_eV": 2.22, "stable_charges": [1, 0, -1], "transition_levels": [{"charges": "+1/0", "above_valence_band_eV": 1.24, "below_conduction_band_eV": 0.97}, {"charges": "0/-1", "above_valence_band_eV": 1.54, "below_conduction_band_eV": 0.67}], "formation_energy_with_fermi_level_at_valence_band_top_eV": {"+1": 0.95, "0": 2.19, "-1": 3.74, "-2": 6.16, "-3": 9.03}, "formation_energy_with_fermi_level_in_mid_gap_eV": 2.06, "growth_for_these_energies": {"favours_the_defect": "most", "chemical_potentials_from_elements_at_0_K_eV": {"P": -0.37, "Si": -0.53}, "in_equilibrium_with": ["the phases into which the crystal would decompose, in its place", "elemental Cu", "solid Cu₃SiSe₄ from OQMD", "solid Mg₂SiSe₄ from the Materials Project", "solid Cu₂P from Alexandria", "solid MgSe from the Materials Project"]}, "unpaired_electrons": {"+1": 0, "0": 1, "-1": 0}, "capture_of_a_carrier": {"charge_before": 0, "captures": "hole", "zero_phonon_line_eV": 1.24, "relaxation_energy_eV": 0.28, "mean_phonon_energy_meV": 24, "huang_rhys_factor": 11.6, "classical_barrier_to_nonradiative_capture_eV": 0.82, "emission_peak_if_radiative_eV": 0.96, "emission_width_at_300_K_eV": 0.29}}, "structure": {"cell": {"a": 7.922, "b": 7.937, "c": 6.629, "beta": 126.18}, "sites": [["Cu", "4b", 0, 0.2359, 0], ["Mg", "2a", 0.4812, 0, 0.4739], ["Si", "2a", 0.9988, 0, 0.4828], ["Se", "2a", 0.6395, 0, 0.2252], ["Se", "4b", 0.1235, 0.2298, 0.7423], ["S", "2a", 0.0955, 0, 0.2384]], "relaxed_in": "r²SCAN", "starting_structure": "a calculated one from the Open Quantum Materials Database"}, "ground_state": {"method": "r²SCAN", "program": "our DFT code", "energy_above_hull_meV_per_atom": 20, "magnetic_order": "none"}, "notes_on_the_results": {"notes": ["Aligned by the mean electrostatic potential, HSE06's valence-band top lies 0.67 eV below r²SCAN's, and its conduction-band bottom 0.09 eV above r²SCAN's, whose gap is 1.46 eV with the supercell's settings. Unless it is said below, a deep level stays put while those edges move, so its depth changes by that edge's shift.", "At a charge of +1, it has 1 S at 2.14 Å and 3 Se at 2.28 Å, where Si had 1 S at 2.16 Å and 3 Se at 2.29 Å. At a charge of 0, with one unpaired electron and 70% of the atoms' spin on one P, one S and three Se, it has 1 S at 2.29 Å and 3 Se at 2.36 to 2.39 Å, where Si had 1 S at 2.16 Å and 3 Se at 2.29 Å. At a charge of −1, it has 1 S at 2.18 Å and 2 Se at 2.32 to 2.35 Å, where Si had 1 S at 2.16 Å and 3 Se at 2.29 Å (of which 1 Se is now 3.64 Å away), and lies 1.4 Å off the site.", "These energies put the crystal 20 meV per atom above its competing phases of other formulas, which is within the functional's error, so it is taken as level with them, which narrows the chemical potentials' range or fixes them.", "At a charge of 0 the defect can capture a hole from the valence-band top, which frees 1.24 eV. The atoms then move, by 2.6 amu^½ Å in mass-weighted distance, and give 0.28 eV to phonons, so the emission peaks at 0.96 eV. Of that relaxation, 0.03 eV is the correction for the cell's size, mostly for the ions' polarisation beyond it. The motion and its forces are only those within the cell. By the forces that set off that motion, the phonons' mean energy is 24 meV, and so the Huang–Rhys factor is 12. That makes the band 0.19 eV wide at half its height in the cold, and 0.29 eV at 300 K. The two states' parabolas cross 0.82 eV up, which is the classical barrier to capture without light. Any error in HSE06's gap passes into these energies. Stiff modes rule the phonons' mean energy, so the Huang–Rhys factor is a lower bound. In our tests in GaN, this method's emission peaks were 0.15 to 0.9 eV too low.", "The size correction reaches 1.8 eV, so the energy at a charge of −3 is less sure. Only the nearest neighbours are listed, so longer bonds may be left out."]}, "run_times": {"this_property": ["Our DFT code, r²SCAN single point (8 atoms, 60 k-points): 13 s on 4 vCPUs (AMD EPYC).", "Our DFT code, HSE06 single point with band energies (8 atoms, 100 k-points, bands at 3 k-points): 94 s on 16 vCPUs (AMD EPYC).", "Our DFT code, r²SCAN single point with band energies (8 atoms, 5×5×5 k-mesh, bands at 4 k-points): 16 s on 4 vCPUs (AMD EPYC).", "Our DFT code, r²SCAN DFPT Γ-point phonons, permittivity and Born charges with their ground state (8 atoms, 128 k-points, further k-points of its own for the field's response): 67 s on 16 vCPUs (AMD EPYC).", "pydefect, finite-size charge corrections, 24 runs: 2 to 3 s each on 4 vCPUs, summing to 51 s.", "Its runs, timed or not, include those on the perfect crystal, and any on an element, but not those behind its hull of competing phases."]}}